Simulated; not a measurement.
{"formula": "Nb2CAs", "space_group": "P6_3/mmc", "property": "sound speeds, the Debye temperature, and rough estimates of the thermal conductivity", "method": {"name": "Christoffel's equation for sound, starting from the crystal as relaxed in optB86b-vdW", "program": "VASP 6.6.1", "run_in": "optB86b-vdW", "by_quantity": ["Debye temperature, longitudinal speed of sound, transverse speed of sound: optB86b-vdW, from the elastic constants"], "in_general": "The elastic constants, from strained cells in the ground state's own method, give the speeds and the Debye temperature. Cahill's model gives the conductivity of a glass, and Slack's formula a rough one for the crystal, with no scattering calculated and the anharmonicity guessed from Poisson's ratio. In our test on 51 measured crystals, with r²SCAN's elastic constants, Slack's was typically off by a factor of 2.6, either way. The ground state's own program gives the stresses. Our own scripts fit the elastic constants to them, and apply the published formulas."}, "values": {"longitudinal_sound_speed_of_a_polycrystal_in_km/s": 6.94, "shear_sound_speed_of_a_polycrystal_in_km/s": 3.98, "Debye_mean_of_the_sound_speeds_in_km/s": 4.39, "highest_sound_speed_in_any_direction_in_km/s": 7.36, "lowest_sound_speed_in_any_direction_in_km/s": 3.37, "acoustic_impedance_of_a_polycrystal_in_MRayl": 55.0, "Debye_temperature_from_the_elastic_constants_in_K": 539, "least_lattice_thermal_conductivity_at_300_K_by_Cahill's_model_in_W/(m_K)": 1.16, "lattice_thermal_conductivity_at_300_K_by_Slack's_formula_in_W/(m_K)": null}, "structure": {"cell": {"a": 3.325, "c": 11.928}, "sites": [["Nb", "4f", "1/3", "2/3", 0.5943], ["C", "2a", 0, 0, 0], ["As", "2c", "1/3", "2/3", 0.25]], "relaxed_in": "optB86b-vdW", "starting_structure": "a calculated one from the Materials Project"}, "notes_on_the_results": {"notes": ["Sound, from the elastic constants by VASP's optB86b-vdW: in a polycrystal 6.94 km/s lengthwise and 3.98 in shear, from a bulk modulus of 214 GPa, a shear modulus of 126 GPa and a density of 7.93 g/cm³. Its acoustic impedance is 55.0 MRayl.", "The three waves' speeds in km/s are 6.56, 4.68 and 3.77 along a; 6.65, 4.68 and 4.68 along c. Over all directions they range from 3.37 to 7.36.", "Debye temperature: 539 K, from a mean speed of 4.39 km/s, which is over the single crystal's directions and weights the slowest waves most.", "Cahill's model gives 1.16 W/(m K) at 300 K for the conductivity that its lattice would have as a glass, which is roughly the least that it could have.", "In optB86b-vdW it is a metal, whose electrons carry and scatter heat, so Slack's estimate is left out."]}, "run_times": {"this_calculation": ["The learned potential PET-OMat, finite-difference Hessian to precondition DFT's relaxation, 4 runs (8 atoms): 11 to 12 s each on 4 vCPUs (AMD EPYC), summing to 47 s.", "VASP, optB86b-vdW relaxation in a fixed cell for the elastic constants, 4 runs (8 atoms, 2,400 k-points): from 7.2 min to 39 min (both of those: 3 steps) on 16 vCPUs, summing to 85 min.", "Together these used 23 vCPU-hours."]}}